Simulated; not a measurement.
{"formula": "Hf2AuAl3", "space_group": "R-3m", "property": "Mössbauer parameters", "of": {"nucleus": "197Au"}, "method": {"name": "r²SCAN", "program": "dft", "known_error": "Those of linear gold(I) were 11 to 38% too small, and those of square-planar gold(III) up to 1.9 mm/s off, most of all where the measured one is near zero. These runs use the DFT code's usual PAW data, as the ground state did."}, "notes": ["The hyperfine field rests on the calculated magnetic order, leaves out its orbital and dipolar parts, which can be as large, and isn't given as a value. It has hardly been tested at this nucleus, and may be several times off.", "Spin–orbit coupling is left out, which can move the gradients at and beside Hf and Au. In our tests it moved some heavy elements' by next to nothing, and Bi's in Bi₂Se₃ by over half.", "The gradients are those of the magnetic state, whose order, uneven filling of the orbitals or slight distortion can give a site a gradient or an asymmetry that the structure's symmetry forbids.", "The line was fitted to shifts from −1.47 to +2.45 mm/s, so one outside that range may be further off."], "caution": "The crystal's structure or ground state is in some doubt; see the notes after the results.", "values": {"sites": {"Au": {"isomer_shift_mm_per_s": null, "quadrupole_splitting_mm_per_s": 1.18, "Vzz_1e21_V_per_m2": 11.1, "asymmetry": 0, "Vzz_axis": "along c", "contact_hyperfine_field_T": null}}}, "structure": {"cell": {"a": 5.302, "c": 12.744}, "sites": [["Hf", "6c", 0, 0, 0.3768], ["Au", "3a", 0, 0, 0], ["Al", "9d", 0.5, 0, 0.5]], "relaxed_in": "r²SCAN", "starting_structure": "a calculated one from the Materials Project"}, "ground_state": {"method": "r²SCAN", "program": "dft", "energy_above_hull_meV_per_atom": 0, "magnetic_order": "ferromagnetic"}, "notes_on_the_results": {"notes": ["The parameters are for atoms at rest. Velocities are for the γ ray of 77.3 keV. The splitting has the sign of eQVzz, for the ground level's tabulated quadrupole moment Q of +547 mb (Stone, IAEA, INDC(NDS)-0833, 2021).", "At Au the isomer shift comes out as +4.22 mm/s.", "At Au the calculation gives a contact hyperfine field of −25.5 T, counted as positive along the crystal's net spin moment.", "By Löwdin's projections in the DFT code, Au's d orbitals hold 9.48 electrons, and dxy + dx²−y² − (dxz + dyz)/2 − dz² is +0.01, with z along the axis of Vzz. These counts move charge from anions to cations, so they compare only between sites with like neighbours, and to about 0.03 electron. A positive imbalance makes Vzz more positive, but uneven p orbitals, which aren't counted, often outweigh it.", "The isomer shift is against a source in Pt, from the density at the nucleus by a straight line that is fitted to the measured shifts of 12 sites. It misses those by nearly a fifth of their range, so the shift isn't given as a value.", "The remaining notes are on the crystal's structure and ground state.", "DFT often gives a metal weak moments that the real one lacks, so this one's may not be real."]}, "run_times": {"this_property": ["r²SCAN single point with electric field gradients (6 atoms, 16×16×16 k-mesh, spin-polarised): 67 s on 16 vCPUs (Intel Xeon).", "r²SCAN single point with electric field gradients on a coarser k-mesh as a check (6 atoms, 12×12×12 k-mesh, spin-polarised): 1.8 min on 4 vCPUs (Intel Xeon).", "r²SCAN single point (6 atoms, 1,024 k-points, spin-polarised): 45 s on 4 vCPUs (AMD EPYC).", "Together these used 28 vCPU-minutes."]}}